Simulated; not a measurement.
{"formula": "In2Te5", "space_group": "C2/c", "property": "relaxed structure and formation energy", "method": {"name": "r²SCAN+rVV10", "program": "dft", "known_error": "On layered crystals in our tests, it missed measured formation enthalpies by 0.08 eV per atom and volumes by 1.9% on average. Its competing phases and elements may have used any of our builds. Put on one zero, their energies agreed within 0.13 meV per atom in nine of ten, but about one magnetic run in fifty ended in another state."}, "notes": ["A learned potential took the relaxation's first steps, and DFT finished it. No distortion of lower symmetry was looked for, except any that an order of spins or orbitals brings, so the crystal may be unstable against one.", "The values with spin–orbit coupling rest on a further run, with no atom moved. All the others leave it out.", "The hull is built from a list of measured and predicted phases of these elements, in the same method. Most of those were relaxed by a learned potential and then loosely by DFT, which in a few left the potential's cell as it was.", "A label such as In1 counts that element's sites, in the structure's order.", "The formation energy is relative to fcc In and trigonal Te.", "Without spin–orbit coupling, a narrow gap in r²SCAN+rVV10 of a compound of Sb, Te, Hg or Tl can be too wide as well as too narrow."], "values": {"formation_energy_eV_per_atom": -0.306, "energy_above_hull_meV_per_atom": 0, "cohesive_energy_eV_per_atom": 2.85, "band_gap_eV": 1.01, "gap_is_direct": false, "least_direct_gap_eV": 1.25, "density_g_per_cm3": 5.89, "volume_Å3_per_atom": 34.94, "magnetic_order": "none", "formation_energy_with_spin_orbit_eV_per_atom": -0.302, "band_gap_with_spin_orbit_eV": 0.96, "least_direct_gap_with_spin_orbit_eV": 1.12, "dimensions_of_bonding": 2, "is_polar": false, "nearest_neighbours_Å": {"In–Te": 2.74, "Te–Te": 2.91}, "neighbours": {"In1, In2 and In3": "4 Te at 2.74 to 2.89 Å [InTe₄ tetrahedron, angles 98 to 124°]", "Te1 and Te7": "4 Te at 2.91 to 3.23 Å", "Te2, Te4 and Te6": "3 In at 2.84 to 2.89 Å", "Te3, Te5 and Te8": "1 In at 2.74 to 2.75 Å and 2 Te at 2.91 to 3.23 Å"}, "shortest_distances_of_other_pairs_Å": {"In–In": 3.69}, "lowest_mixture_of_other_formulas": [{"formula": "In2Te3", "space_group": "Cc", "share_of_atoms": 0.714, "formation_energy_eV_per_atom": -0.42, "structure_is_from": "our own calculations"}, {"formula": "Te", "share_of_atoms": 0.286}], "energy_above_that_mixture_meV_per_atom": -6}, "measured": ["Measured at an unlisted temperature: a = 16.660 Å, b = 4.360 Å, c = 41.340 Å and β = 100.10° (Walton et al., Acta Crystallographica B 34, 41, 1978; COD 2106460). The relaxed volume is 0.7% smaller. In the measured cell, the relaxed fractional coordinates put every atom within 0.27 Å of its measured place.", "The measured thermal conductivity of the lattice is 0.411 W/(m K), along c, at 300 K, by two-probe thermal transport, on a single crystal (Sanchela et al., arXiv:1511.00504, 2015). In this crystal's measurements, a, b and c should be those of about 16.66, 4.36 and 41.34 Å. They haven't been renamed to suit the calculated cell, which may name its axes otherwise, as may the papers.", "Measured on In2Te5 (phase not stated): formation enthalpy -175.3 kJ/mol (298.15 K).", "Measured: volume 35.19 Å³/atom (diffraction)."], "structure": {"cell": {"a": 16.639, "b": 4.333, "c": 41.328, "beta": 100}, "sites": [["In", "8f", 0.0067, 0.0285, 0.4441], ["In", "8f", 0.1357, 0.4711, 0.6112], ["In", "8f", 0.2027, 0.4279, 0.7789], ["Te", "4e", 0, 0.0925, 0.25], ["Te", "8f", 0.038, 0.0277, 0.1264], ["Te", "8f", 0.0572, 0.4604, 0.8012], ["Te", "8f", 0.0907, 0.4727, 0.5405], ["Te", "8f", 0.1708, 0.0058, 0.4691], ["Te", "8f", 0.1854, 0.4306, 0.7081], ["Te", "8f", 0.1856, 0.4579, 0.9187], ["Te", "8f", 0.1984, 0.0061, 0.3679]], "relaxed_in": "r²SCAN+rVV10", "before_relaxation": {"source": "a calculated one from the Alexandria database", "space_group": "C2/c", "cell": {"a": 17.115, "b": 4.379, "c": 43.029, "beta": 100.55}, "sites": [["In", "8f", 0.0099, 0.0088, 0.4429], ["In", "8f", 0.1335, 0.4912, 0.6101], ["In", "8f", 0.2024, 0.4731, 0.7771], ["Te", "4e", 0, 0.0311, 0.25], ["Te", "8f", 0.0381, 0.0087, 0.1254], ["Te", "8f", 0.0592, 0.4775, 0.7985], ["Te", "8f", 0.0852, 0.4914, 0.5415], ["Te", "8f", 0.1728, 0.0069, 0.4656], ["Te", "8f", 0.1878, 0.4734, 0.7086], ["Te", "8f", 0.1882, 0.4899, 0.9174], ["Te", "8f", 0.2028, 0.0071, 0.369]]}}, "notes_on_the_results": {"notes": ["Through its 4 Te, each In shares edges with 2 In, and corners with 2 In (In–Te–In 99°).", "The strongest bonds, judged by their lengths, form layers, and the shortest contact between those is Te–Te at 3.86 Å.", "Another structure of this formula, one built by analogy with a form of Ga₂Te₅, in space group I4/m, lies 3 meV per atom below the crystal, which counts as a tie, and has nearly the same volume.", "The relaxed crystal is itself among the listed phases, one from the Materials Project, and the Materials Project or the COD lists a sample in its space group.", "No moments survive from a start with parallel spins.", "The band gap is indirect, from the zone-boundary point k = (1, 0, 0) to a point near k = (0.11, 0, 0.41). The least direct gap lies at a point near k = (0.1, 0, 0.43). Here k is in the reciprocal axes of the conventional cell."]}, "run_times": {"relaxation_and_ground_state": ["The learned potential PET-MAD, first guess at the structure, which DFT may not use (42 atoms): 14 s on 4 vCPUs (Intel Xeon).", "r²SCAN+rVV10 single point, 2 runs (42 atoms): 18 s (12 k-points) and 73 s (20 k-points, spin-polarised) on 16 vCPUs (Intel Xeon).", "r²SCAN+rVV10 relaxation, 2 runs (42 atoms): 51 s (40 k-points, 2 steps) and 2.4 min (20 k-points, 13 steps) on 16 vCPUs (Intel Xeon).", "r²SCAN+rVV10 single point with band energies, 4 runs (42 atoms, 20 k-points): from 62 s (bands at 37 k-points) to 1.9 min (bands at 47 k-points) on 16 vCPUs (Intel Xeon), summing to 5.2 min.", "r²SCAN+rVV10+SOC single point with band energies (42 atoms, 12 k-points, bands at 12 k-points): 2.7 min on 16 vCPUs (Intel Xeon).", "Together these used 3.4 vCPU-hours."]}}